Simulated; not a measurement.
{"series": "Pt on Si's site in different crystals", "what_changes": "the host, in order of its band gap", "about": "These values are gathered from the members' own records, and the series may have further members that aren't given here. A pair of members is compared in the methods that have both. The methods disagree on it if two put it in opposite orders, each by more than any stated margin, and it's otherwise too close to tell if one is within that margin. Signs are counted likewise. A percentage is null where the mean size is within the margin. Agreement between methods doesn't show that they're right.", "quantities": [{"quantity": "the donor level, at which it stops being positive, in eV below the conduction-band bottom", "methods_and_checks": ["Each member is one guest atom in a supercell at one k-point, corrected for the cell's size, and usually by a larger cell in r²SCAN, which in narrow gaps has four. With VASP its structures were searched for in PBEsol and relaxed in r²SCAN, with rVV10 where that is named. The hybrids HSE06 and DD-RSH-CAM, in our DFT code, start mainly from those and from each other's, and r²SCAN's levels are set against HSE06's band edges, so the three aren't independent. Spin–orbit coupling is left out. Where an element has several sites, members may be on different ones. A value that isn't settled is left out, and the members' own records have further doubts. On 104 measured levels r²SCAN was 14% of the gap off on average, which passed our mark. It missed on 3d metals on a site and in Ge. On 105 measured levels HSE06 was 13% of the gap off on average, which passed our mark. It missed on 3d metals on a site, on interstitials and in Ge. On 98 measured levels DD-RSH-CAM was 16% of the gap off on average, which passed our mark. It missed on 3d metals on a site, on interstitials, in Ge, on single acceptors, on interstitial hydrogen and on 3d metals. The tests of the method as it's run here weren't blind: the calculation, and our rules for which values count, were refined after results on those cases had been seen, though nothing was fitted to them. In earlier blind tests against measurement, all three passed our mark on hydrogen and missed it on single donors, and r²SCAN passed it on 3d metals and missed it on single acceptors. A level in the gap is never negative, so the tally of signs says nothing here."], "members": [{"member": "GeSi3 (P-4m2)", "r²SCAN": 0.59, "HSE06": 0.7, "DD-RSH-CAM": 0.65}, {"member": "GeSi (F-43m)", "r²SCAN": 0.79, "HSE06": 0.87, "DD-RSH-CAM": 0.79}, {"member": "Si (Fd-3m)", "r²SCAN": 0.68, "HSE06": 0.8, "DD-RSH-CAM": 0.73}, {"member": "SiC (F-43m)", "r²SCAN": 0.83, "HSE06": 1.01, "DD-RSH-CAM": 1.08}, {"member": "SiC (P6_3mc)", "r²SCAN": 1.8, "HSE06": 1.99, "DD-RSH-CAM": 2.05}, {"member": "Si2CN4 (Aea2)", "note": "It has no larger supercell.", "r²SCAN": 4.84, "HSE06": 5.16, "DD-RSH-CAM": 6.11}, {"member": "Si3N4 (P6_3/m)", "r²SCAN": 4.6, "HSE06": 4.92, "DD-RSH-CAM": 5.52}, {"member": "ZrSiO4 (I4_1/amd)", "r²SCAN": 4.64, "HSE06": 4.91, "DD-RSH-CAM": 5.68}, {"member": "Si3N4 (P31c)", "r²SCAN": 4.56, "HSE06": 4.88, "DD-RSH-CAM": 5.49}, {"member": "Si2ON2 (Cmc2_1)", "r²SCAN": 5.21, "HSE06": 5.55, "DD-RSH-CAM": 6.41}, {"member": "HfSiO4 (I4_1/amd)", "r²SCAN": 5.46, "HSE06": 5.7, "DD-RSH-CAM": 6.52}, {"member": "SiO2 (P3_221)", "r²SCAN": 6.08, "HSE06": 6.39, "DD-RSH-CAM": 8.14}], "agreement": {"margin": 0.05, "all methods": {"on_each_member's_sign": {"agree": 12, "disagree": 0}, "on_each_pair's_order": {"agree": 62, "disagree": 0, "too_close_to_tell": 4}}, "HSE06 against r²SCAN": {"on_each_member's_sign": {"agree": 12, "disagree": 0}, "on_each_pair's_order": {"agree": 62, "disagree": 0, "too_close_to_tell": 4}, "mean_difference": 0.233, "mean_absolute_difference_as_percent_of_the_mean_size": 7.0, "mean_absolute_difference_in_changes_between_members_as_percent_of_their_mean_size": 4.4}, "DD-RSH-CAM against r²SCAN": {"on_each_member's_sign": {"agree": 12, "disagree": 0}, "on_each_pair's_order": {"agree": 63, "disagree": 0, "too_close_to_tell": 3}, "mean_difference": 0.758, "mean_absolute_difference_as_percent_of_the_mean_size": 22.7, "mean_absolute_difference_in_changes_between_members_as_percent_of_their_mean_size": 29.5}}}, {"quantity": "the acceptor level, at which it turns negative, in eV above the valence-band top", "methods_and_checks": ["Each member is one guest atom in a supercell at one k-point, corrected for the cell's size, and usually by a larger cell in r²SCAN, which in narrow gaps has four. With VASP its structures were searched for in PBEsol and relaxed in r²SCAN, with rVV10 where that is named. The hybrids HSE06 and DD-RSH-CAM, in our DFT code, start mainly from those and from each other's, and r²SCAN's levels are set against HSE06's band edges, so the three aren't independent. Spin–orbit coupling is left out. Where an element has several sites, members may be on different ones. A value that isn't settled is left out, and the members' own records have further doubts. On 104 measured levels r²SCAN was 14% of the gap off on average, which passed our mark. It missed on 3d metals on a site and in Ge. On 105 measured levels HSE06 was 13% of the gap off on average, which passed our mark. It missed on 3d metals on a site, on interstitials and in Ge. On 98 measured levels DD-RSH-CAM was 16% of the gap off on average, which passed our mark. It missed on 3d metals on a site, on interstitials, in Ge, on single acceptors, on interstitial hydrogen and on 3d metals. The tests of the method as it's run here weren't blind: the calculation, and our rules for which values count, were refined after results on those cases had been seen, though nothing was fitted to them. In earlier blind tests against measurement, all three passed our mark on hydrogen and missed it on single donors, and r²SCAN passed it on 3d metals and missed it on single acceptors. A level in the gap is never negative, so the tally of signs says nothing here."], "members": [{"member": "GeSi3 (P-4m2)", "r²SCAN": 0.72, "HSE06": 0.68, "DD-RSH-CAM": 0.68}, {"member": "GeSi (F-43m)", "r²SCAN": 0.81, "HSE06": 0.78, "DD-RSH-CAM": 0.78}, {"member": "Si (Fd-3m)", "r²SCAN": 0.96, "HSE06": 0.9, "DD-RSH-CAM": 0.91}, {"member": "SiC (F-43m)", "r²SCAN": 1.89, "HSE06": 1.72, "DD-RSH-CAM": 1.85}, {"member": "SiC (P6_3mc)", "r²SCAN": 1.85, "HSE06": 1.68, "DD-RSH-CAM": 1.81}, {"member": "Si2CN4 (Aea2)", "note": "It has no larger supercell.", "r²SCAN": 2.32, "HSE06": 2.17, "DD-RSH-CAM": 2.75}, {"member": "Si3N4 (P6_3/m)", "r²SCAN": 2.28, "HSE06": 2.06, "DD-RSH-CAM": 2.41}, {"member": "ZrSiO4 (I4_1/amd)", "r²SCAN": 3.15, "HSE06": 3.09, "DD-RSH-CAM": 3.87}, {"member": "Si3N4 (P31c)", "r²SCAN": 2.67, "HSE06": 2.48, "DD-RSH-CAM": 2.96}, {"member": "Si2ON2 (Cmc2_1)", "r²SCAN": 2.59, "HSE06": 2.4, "DD-RSH-CAM": 3.19}, {"member": "HfSiO4 (I4_1/amd)", "r²SCAN": 3.31, "HSE06": 3.23, "DD-RSH-CAM": 4.05}, {"member": "SiO2 (P3_221)", "r²SCAN": 3.72, "HSE06": 3.47, "DD-RSH-CAM": 5.19}], "agreement": {"margin": 0.05, "all methods": {"on_each_member's_sign": {"agree": 12, "disagree": 0}, "on_each_pair's_order": {"agree": 63, "disagree": 1, "too_close_to_tell": 2}}, "HSE06 against r²SCAN": {"on_each_member's_sign": {"agree": 12, "disagree": 0}, "on_each_pair's_order": {"agree": 64, "disagree": 0, "too_close_to_tell": 2}, "mean_difference": -0.134, "mean_absolute_difference_as_percent_of_the_mean_size": 6.1, "mean_absolute_difference_in_changes_between_members_as_percent_of_their_mean_size": 7.6}, "DD-RSH-CAM against r²SCAN": {"on_each_member's_sign": {"agree": 12, "disagree": 0}, "on_each_pair's_order": {"agree": 63, "disagree": 1, "too_close_to_tell": 2}, "mean_difference": 0.348, "mean_absolute_difference_as_percent_of_the_mean_size": 17.4, "mean_absolute_difference_in_changes_between_members_as_percent_of_their_mean_size": 43.9}}}, {"quantity": "formation energy from the elements at 0 K, with the Fermi level in mid-gap, in eV", "methods_and_checks": ["The guest comes from its element at 0 K, and any atom that it replaces returns to its own, so no compound limits their chemical potentials. The Fermi level is in the middle of HSE06's gap, and each method has its own lowest charge there. The elements have r²SCAN's structures and magnetic orders in each method, but for weak moments and moves worth under 0.05 eV, and any change that r²SCAN found in a larger supercell is added in each. Unless it's noted otherwise, the r²SCAN and rev-vdW-DF2 values are VASP's, shifted by our DFT code's difference from it on single points in r²SCAN. The HSE06 value comes from the same code and supercells as its levels, with no dispersion forces. The rev-vdW-DF2 value comes from single points in VASP on r²SCAN's structures and spins, at each charge within 0.5 eV of the lowest in r²SCAN. HSE06's and rev-vdW-DF2's formation energies haven't been checked against measurements."], "members": [{"member": "GeSi3 (P-4m2)", "note": "HSE06's value rests on elemental Pt, and a hybrid is poorly suited to a metal with partly filled d bands.", "r²SCAN": 0.28, "HSE06": 0.35, "rev-vdW-DF2": 0.25}, {"member": "GeSi (F-43m)", "note": "HSE06's value rests on elemental Pt, and a hybrid is poorly suited to a metal with partly filled d bands.", "r²SCAN": 0.73, "HSE06": 0.74, "rev-vdW-DF2": 0.68}, {"member": "Si (Fd-3m)", "note": "HSE06's value rests on elemental Pt, and a hybrid is poorly suited to a metal with partly filled d bands.", "r²SCAN": 0.39, "HSE06": 0.47, "rev-vdW-DF2": 0.43}, {"member": "SiC (F-43m)", "note": "HSE06's value rests on elemental Pt, and a hybrid is poorly suited to a metal with partly filled d bands.", "r²SCAN": 4.96, "HSE06": 5.19, "rev-vdW-DF2": 4.87}, {"member": "SiC (P6_3mc)", "note": "HSE06's value rests on elemental Pt, and a hybrid is poorly suited to a metal with partly filled d bands.", "r²SCAN": 5.36, "HSE06": 5.4, "rev-vdW-DF2": 5.27}, {"member": "Si2CN4 (Aea2)", "note": "HSE06's value rests on elemental Pt, and a hybrid is poorly suited to a metal with partly filled d bands. It has no larger supercell.", "r²SCAN": 7.36, "HSE06": 7.22, "rev-vdW-DF2": 7.0}, {"member": "Si3N4 (P6_3/m)", "note": "HSE06's value rests on elemental Pt, and a hybrid is poorly suited to a metal with partly filled d bands.", "r²SCAN": 8.37, "HSE06": 8.11, "rev-vdW-DF2": 8.01}, {"member": "ZrSiO4 (I4_1/amd)", "note": "HSE06's value rests on elemental Pt, and a hybrid is poorly suited to a metal with partly filled d bands.", "r²SCAN": 11.02, "HSE06": 10.85, "rev-vdW-DF2": 10.67}, {"member": "Si3N4 (P31c)", "note": "HSE06's value rests on elemental Pt, and a hybrid is poorly suited to a metal with partly filled d bands.", "r²SCAN": 8.02, "HSE06": 7.73, "rev-vdW-DF2": 7.74}, {"member": "Si2ON2 (Cmc2_1)", "note": "HSE06's value rests on elemental Pt, and a hybrid is poorly suited to a metal with partly filled d bands.", "r²SCAN": 8.76, "HSE06": 8.57, "rev-vdW-DF2": 8.32}, {"member": "HfSiO4 (I4_1/amd)", "note": "HSE06's value rests on elemental Pt, and a hybrid is poorly suited to a metal with partly filled d bands.", "r²SCAN": 10.83, "HSE06": 10.74, "rev-vdW-DF2": 10.59}, {"member": "SiO2 (P3_221)", "note": "HSE06's value rests on elemental Pt, and a hybrid is poorly suited to a metal with partly filled d bands.", "r²SCAN": 11.12, "HSE06": 11.02, "rev-vdW-DF2": 10.56}], "agreement": {"margin": 0.1, "all methods": {"on_each_member's_sign": {"agree": 12, "disagree": 0}, "on_each_pair's_order": {"agree": 63, "disagree": 1, "too_close_to_tell": 2}}, "HSE06 against r²SCAN": {"on_each_member's_sign": {"agree": 12, "disagree": 0}, "on_each_pair's_order": {"agree": 65, "disagree": 0, "too_close_to_tell": 1}, "mean_difference": -0.0675, "mean_absolute_difference_as_percent_of_the_mean_size": 2.2, "mean_absolute_difference_in_changes_between_members_as_percent_of_their_mean_size": 3.9}, "rev-vdW-DF2 against r²SCAN": {"on_each_member's_sign": {"agree": 12, "disagree": 0}, "on_each_pair's_order": {"agree": 63, "disagree": 0, "too_close_to_tell": 3}, "mean_difference": -0.234, "mean_absolute_difference_as_percent_of_the_mean_size": 3.7, "mean_absolute_difference_in_changes_between_members_as_percent_of_their_mean_size": 4.7}}}]}